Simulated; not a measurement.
{"formula": "La3Sc5O12", "space_group": "Ia-3d", "property": "lattice thermal conductivity", "of": {"temperature_K": 600}, "method": {"name": "the phonons' Boltzmann equation with three-phonon, four-phonon and isotope scattering, and wave-like tunnelling between branches, on forces from r²SCAN", "program": "The DFT code, phono3py 4.13 and FourPhonon 1.3, with our own scripts for the force constants", "known_error": "In our test of r²SCAN near 300 K on 7 crystals with such strongly damped phonons, it was typically a factor of 1.4 from the measured value, and mostly too low."}, "notes": ["The crystal is taken as perfectly ordered, and any mixing of its elements on one kind of site, as in a solid solution, would usually lower the conductivity, and greatly if their masses differ widely.", "The conductivity is a mean over directions, for the perfect lattice as it is at 0 K, whether or not that survives to this temperature.", "The force constants were fitted to the forces in 18 randomly displaced supercells, with Born charges found by perturbation theory with r²SCAN.", "The strongest bonds set the cubic forces' share, which says little of a loosely held atom.", "The carriers' medians are weighted by the heat that each mode carries, and that of the free path needn't be the product of the other two. These medians follow whichever modes still carry the heat, so more scattering can raise them.", "Branches are counted from the lowest at each wavevector.", "The phonons' mesh has 125 wavevectors, and a listed mode's share of the heat is that of all its equivalent wavevectors together. The modes nearest Γ also stand for the longer waves that the mesh misses, so their shares, and those of the lowest frequencies, depend on the mesh.", "Tunnelling between branches is in the conductivity, and is left out of the shares of the heat and of the medians.", "An element's sites are numbered in the order in which the structure lists them.", "Wavevectors q are in the reciprocal axes of the conventional cell.", "The remaining notes are on the crystal's structure and ground state.", "The gap in r²SCAN is typically 20 to 30% too narrow, by our tests."], "caution": "Some of these results are doubtful; see the notes after them.", "structure": {"cell": {"a": 13.16}, "sites": [["La", "24c", 0.125, 0, 0.25], ["Sc", "16a", 0, 0, 0], ["Sc", "24d", 0.375, 0, 0.25], ["O", "96h", 0.0269, 0.0541, 0.6503]], "relaxed_in": "r²SCAN", "starting_structure": "a calculated one from the Alexandria database"}, "values": {"conductivity_W_per_m_K": 2.3, "isotopically_pure_conductivity_W_per_m_K": 2.3, "conductivity_in_100_nm_grains_W_per_m_K": 1.9, "frequency_below_which_heat_is_carried_in_100_nm_grains_cm-1": {"50%": 46, "90%": 206}, "percent_of_heat_by_the_lowest_three_branches_in_100_nm_grains": 73, "lattice_thermal_diffusivity_mm2_per_s": 0.85, "isochoric_heat_capacity_MJ_per_m3_K": 2.73, "heat_carriers": {"median_free_path_nm": 42, "median_speed_km_per_s": 3.3, "median_lifetime_ps": 9.2, "percent_of_heat_capacity_that_carries_half_the_heat": 0.17}, "frequency_below_which_heat_is_carried_cm-1": {"50%": 45, "90%": 131}, "percent_of_heat_by_frequency_cm-1": {"0 to 50": 68, "50 to 100": 19, "100 to 150": 4, "150 to 200": 2, "200 to 250": 1, "250 to 300": 1, "over 300": 4}, "percent_of_heat_by_branch": {"1": 36, "2": 25, "3": 21, "4": 1, "5": 3, "6": 0, "7 to 240": 14}, "modes_that_carry_the_most_heat": [{"branch": 1, "at": "q = (1/5, 1/5, 0)", "equivalent_wavevectors": 12, "frequency_cm-1": 24, "speed_km_per_s": 3.3, "lifetime_ps": 38, "percent_of_heat": 19.4}, {"branch": 3, "at": "q = (1/5, 1/5, 0)", "equivalent_wavevectors": 12, "frequency_cm-1": 47, "speed_km_per_s": 6.3, "lifetime_ps": 9.8, "percent_of_heat": 18.2}, {"branch": 2, "at": "q = (1/5, 1/5, 0)", "equivalent_wavevectors": 12, "frequency_cm-1": 27, "speed_km_per_s": 3.7, "lifetime_ps": 15, "percent_of_heat": 10.0}, {"branch": 1, "at": "q = (2/5, 1/5, 1/5)", "equivalent_wavevectors": 24, "frequency_cm-1": 43, "speed_km_per_s": 3.3, "lifetime_ps": 8.0, "percent_of_heat": 6.0}, {"branch": 2, "at": "q = (2/5, 1/5, 1/5)", "equivalent_wavevectors": 24, "frequency_cm-1": 44, "speed_km_per_s": 3.4, "lifetime_ps": 6.0, "percent_of_heat": 4.7}, {"branch": 2, "at": "q = (2/5, 0, 0)", "equivalent_wavevectors": 6, "frequency_cm-1": 34, "speed_km_per_s": 3.2, "lifetime_ps": 19, "percent_of_heat": 3.7}, {"branch": 1, "at": "q = (2/5, 0, 0)", "equivalent_wavevectors": 6, "frequency_cm-1": 34, "speed_km_per_s": 3.2, "lifetime_ps": 19, "percent_of_heat": 3.7}, {"branch": 1, "at": "q = (3/5, 1/5, 0)", "equivalent_wavevectors": 24, "frequency_cm-1": 52, "speed_km_per_s": 2.9, "lifetime_ps": 6.5, "percent_of_heat": 3.3}], "heat_capacity_weighted_anharmonic_linewidth_percent_of_frequency": 5.3, "cubic_forces_at_classical_thermal_displacements_percent_of_harmonic": 21, "four_phonon_percent_of_heat_carrying_phonons_scattering": 8, "tunnelling_percent_of_conductivity": 42}, "ground_state": {"method": "r²SCAN", "program": "dft", "energy_above_hull_meV_per_atom": 81, "magnetic_order": "none"}, "notes_on_the_results": {"notes": ["The conductivity would be 5% higher without four-phonon scattering, and unchanged in the relaxation-time approximation.", "Our own correction for the longest sound waves, which phono3py's mesh samples poorly, gives 14% of the conductivity.", "The grains' walls are taken to scatter every phonon. The conductivity in grains includes 0.98 W/(m K) of tunnelling, which was calculated again with the walls' scattering added to the modes' widths.", "Tunnelling isn't calculated again for the mean values without four-phonon scattering and with one isotope of each element, but is held at 0.98 W/(m K).", "By the fitted force constants, the lowest optical mode at Γ is 79 cm⁻¹, with 82% of its kinetic energy on La; and the lowest mode of the waves that double the cell, at N, is 57 cm⁻¹, moving the atoms mostly across the wavevector, with 61% of its kinetic energy on La, 22% on Sc (12% on Sc2) and 17% on O. A mode can be low because its atoms are heavy, so these shares needn't show which atom is held most loosely.", "At 600 K its phonons are strongly damped. Heat then also shifts their frequencies, which is left out, and can change the value by a third or more.", "A separate calculation of its harmonic spectrum, by frozen waves, found no imaginary mode at its own wavevectors."]}, "run_times": {"this_property": ["Drawing of randomly displaced supercells: 5 s on 4 vCPUs (AMD EPYC).", "r²SCAN single point, 22 runs: from 50 s (240 atoms, 2 k-points) to 3.6 min (400 atoms, 2 k-points) on 16 vCPUs (AMD EPYC), summing to 38 min.", "r²SCAN DFPT permittivity and Born charges with their ground state (80 atoms, 2×2×2 k-mesh, further k-points of its own for the field's response): 44 s on 16 vCPUs (AMD EPYC).", "phono3py and FourPhonon, phonon Boltzmann transport with three-phonon scattering and randomly sampled four-phonon processes, after a fit of force constants to given forces (80 atoms, 125 three-phonon q-points): 13 min on 32 vCPUs (AMD EPYC).", "Together these used 17 vCPU-hours."]}}